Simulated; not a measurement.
{"formula": "CsAlSe2", "space_group": "C2/c", "property": "refractive index and optical absorption", "method": {"name": "r²SCAN+rVV10 by independent particles, moved to HSE06's gap, without excitons, local fields, phonons or spin–orbit coupling", "program": "dft", "known_error": "In our tests on 54 crystals with direct gaps over 1.2 eV, it missed the refractive index measured below the gap by 3% on average, while Abbe numbers were about a quarter too high, and absorption near the edge was often only half the measured."}, "notes": ["The onsets share the error of HSE06's gap. In our tests on 150 semiconductors to which it gave 1 to 4 eV, HSE06 missed the measured gap by 0.3 eV on average, and was up to about 1 eV too narrow in ionic ones.", "The remaining notes are on the crystal's structure and ground state.", "The gap in r²SCAN+rVV10 is typically 20 to 30% too narrow, by our tests."], "structure": {"cell": {"a": 7.638, "b": 12.567, "c": 6.033, "beta": 113.18}, "sites": [["Cs", "4e", 0, 0.1429, 0.25], ["Al", "4e", 0, 0.5025, 0.25], ["Se", "8f", 0.1865, 0.3954, 0.0971]], "relaxed_in": "r²SCAN+rVV10", "starting_structure": "a calculated one, made by putting other elements into a structure from the Materials Project or the Crystallography Open Database and relaxing it with the learned potential PET-OMat"}, "values": {"refractive_index_at_long_wavelengths": 2.03, "electronic_permittivity": 4.11, "refractive_index_at_589_nm": 2.1, "refractive_index_at_589_nm_by_polarisation": {"along b": 2.07, "perpendicular to the bc plane": 2.07, "along c": 2.15}, "birefringence_at_long_wavelengths": 0.074, "birefringence_at_589_nm": 0.082, "abbe_number": 21, "onset_of_direct_absorption_at_1_per_μm_eV": 4.46, "onset_above_band_gap_eV": 0.58, "onset_of_direct_absorption_at_10_per_μm_eV": 4.74, "direct_absorption_at_589_nm_per_μm": 0, "efficiency_of_an_ideal_solar_cell_0.5_μm_thick_by_direct_absorption_percent": 0.0}, "ground_state": {"method": "r²SCAN+rVV10", "program": "dft", "energy_above_hull_meV_per_atom": 0, "magnetic_order": "none"}, "notes_on_the_results": {"notes": ["Every transition is moved up by 0.45 eV, which makes the least direct gap 3.91 eV, as in HSE06. The band gap in HSE06 is 3.88 eV, and without phonons nothing is absorbed between the two.", "The transition across r²SCAN+rVV10's least direct gap, at Γ, is forbidden or nearly so: its Kane energy 2|p|²/m is under 0.01 eV. The first transition at that point whose mean Kane energy is 1 eV or more lies 0.53 eV higher.", "Direct absorption that is under 1 per μm, but can still matter in a thick piece, begins at the least direct gap of 3.91 eV.", "Some polarisation reaches 1 per μm at 4.44 eV, and at 4.53 eV all of them do, a spread of 0.09 eV. The first polarisation lies at 6° from a and the last nearly perpendicular to the ab plane, 78° apart.", "Up to 11 eV, the mean ε₂, smoothed by 0.1 eV, has a peak of 8.0 at 6.6 eV."]}, "run_times": {"this_property": ["HSE06 single point with band energies (8 atoms, 3×3×3 k-mesh, bands at 8 k-points): 20 s on 16 vCPUs (Intel Xeon).", "r²SCAN+rVV10 single point with independent-particle optics (8 atoms, 80 k-points, 91 bands, k·p interpolation between the k-points): 93 s on 4 vCPUs (Intel Xeon).", "r²SCAN+rVV10 single point with independent-particle optics (8 atoms, 80 k-points, 1 k-point for the optics, 20 empty bands): 38 s on 4 vCPUs (Intel Xeon).", "Together these used 14 vCPU-minutes."]}}